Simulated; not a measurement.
{"formula": "C4H8N10O6", "space_group": "P2_1/c", "property": "refractive index and optical absorption", "method": {"name": "r²SCAN+rVV10 by independent particles, moved to HSE06's gap, without excitons, local fields, phonons or spin–orbit coupling", "program": "dft", "known_error": "In our tests on three crystals of molecules or rare-gas atoms the refractive index was 6 to 9% too high, partly because their relaxed cells are denser than the measured ones."}, "notes": ["Local fields, which are strong in a molecule or a molecular ion, would lower the index most along its bonds, and can halve the birefringence, though they hardly changed a carbonate's.", "The onsets rest on HSE06's gap, which is too narrow in such crystals, and leave out excitons, which lower a real edge and so take back much of that error, or reverse it. In our two tests, that gap lay 0.3 and 0.4 eV above the measured edge of absorption.", "Coordinates of k are in the reciprocal axes of the conventional cell.", "The remaining notes are on the crystal's structure and ground state.", "In a crystal of molecules, the gap in r²SCAN+rVV10 was typically 35 to 45% narrower than by G₀W₀ in our tests."], "values": {"refractive_index_at_long_wavelengths": 1.81, "electronic_permittivity": 3.29, "refractive_index_at_589_nm": 1.88, "refractive_index_at_589_nm_by_polarisation": {"at 20° from c": 1.48, "along b": 2.05, "at 45° from a": 2.05}, "birefringence_at_long_wavelengths": 0.51, "birefringence_at_589_nm": 0.572, "abbe_number": 16, "onset_of_direct_absorption_at_1_per_μm_eV": 4.15, "onset_above_band_gap_eV": 0.0, "onset_of_direct_absorption_at_10_per_μm_eV": 4.16, "direct_absorption_at_589_nm_per_μm": 0, "efficiency_of_an_ideal_solar_cell_0.5_μm_thick_by_direct_absorption_percent": 0.0}, "structure": {"cell": {"a": 5.011, "b": 17.902, "c": 6.25, "beta": 114.84}, "sites": [["C", "4e", 0.0698, 0.0331, 0.0632], ["C", "4e", 0.4097, 0.1088, 0.2904], ["H", "4e", 0.0975, 0.1986, 0.2025], ["H", "4e", 0.0607, 0.091, 0.6062], ["H", "4e", 0.3621, 0.1232, 0.7759], ["H", "4e", 0.5166, 0.5053, 0.755], ["O", "4e", 0.045, 0.7143, 0.8146], ["O", "4e", 0.2693, 0.0783, 0.6917], ["O", "4e", 0.4942, 0.7455, 0.0481], ["N", "4e", 0.0653, 0.5968, 0.4537], ["N", "4e", 0.1489, 0.1436, 0.187], ["N", "4e", 0.2928, 0.6993, -0.0271], ["N", "4e", 0.3217, 0.6292, 0.0527], ["N", "4e", 0.3605, 0.0376, 0.211]], "relaxed_in": "r²SCAN+rVV10", "starting_structure": "a measured one from the Crystallography Open Database"}, "ground_state": {"method": "r²SCAN+rVV10", "program": "dft", "energy_above_hull_meV_per_atom": 386, "magnetic_order": "none"}, "notes_on_the_results": {"notes": ["Every transition is moved up by 0.88 eV, which makes the least direct gap 4.15 eV, as in HSE06. That is also its band gap.", "The transition across r²SCAN+rVV10's least direct gap, at a point near k = (0.46, 0, −0.57), is weak: its Kane energy 2|p|²/m is 0.89 eV, as a mean over polarisations. The first transition at that point whose mean Kane energy is 1 eV or more lies 0.09 eV higher. But absorption is strong just above that gap, so the transition across the least direct gap doesn't describe the edge.", "Some polarisation reaches 1 per μm at 4.15 eV, and at 4.46 eV all of them do, a spread of 0.31 eV. The first polarisation lies along b and the last at 32° from a, 90° apart.", "Up to 11 eV, the mean ε₂, smoothed by 0.1 eV, has 6 peaks, of which the lowest in energy and the most prominent are 5.9 at 4.3 eV, 4.9 at 4.9 eV, 2.5 at 5.9 eV and 2.0 at 7.1 eV.", "The remaining notes are on the crystal's structure and ground state.", "Its volume ends 7% smaller than in the measured structure from which it began. The calculation leaves out thermal and zero-point expansion."]}, "run_times": {"this_property": ["HSE06 single point with band energies (56 atoms, 12 k-points, bands at 9 k-points): 52 s on 16 vCPUs (Intel Xeon).", "r²SCAN+rVV10 single point with independent-particle optics (56 atoms, 48 k-points, 239 bands, k·p interpolation between the k-points): 50 s on 16 vCPUs (Intel Xeon).", "r²SCAN+rVV10 single point with independent-particle optics (56 atoms, 48 k-points, 1 k-point for the optics, 77 empty bands): 38 s on 16 vCPUs (Intel Xeon).", "Together these used 37 vCPU-minutes."]}}